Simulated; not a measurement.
{"material": "amorphous Ga₀.₉Zr₀.₁O₁.₅₅ on 4H-SiC", "family": "amorphous insulators on GaN and silicon carbide", "design": {"channel": "4H-SiC", "host": "Ga", "guest": "Zr", "share": 0.1, "nitrogen": 0}, "what": "one periodic stack of amorphous Ga₀.₉Zr₀.₁O₁.₅₅ and 4H-SiC(0001), with two interfaces", "formula": "Ga40Zr4C120H24O80Si120", "method": "Quenched from the melt with the learned potential PET-MAD, and partly relaxed in r²SCAN with the channel's inner planes held. The barriers use this stack's line-up, HSE06 edges for the channel, and dielectric-dependent PBE0 edges for the vibrating glass. The channel is two mirrored halves, whose backs are capped with hydrogen and face each other across a gap.", "check_against_measurements": {"summary": "Barriers for holes were compared with 18 photoemission values from three groups, mostly of simple oxides on GaN. A change of insulator within one group's values was 0.63 eV off, against 1.03 eV for predicting no change, but among the metal oxides alone it was hardly better than predicting no change. Barriers for electrons failed the same check (1.6 eV off, no better than no change), and oxynitrides, the interface's own dipole and the other properties are unchecked.", "properties": {"barrier for holes": {"bar": "missed, with an error in a change of 0.63 eV, where 0.5 was allowed and predicting no change gives 1.03", "least_change_taken_as_resolved": "0.65 eV"}}, "failed": {"barrier for electrons": "an error in a change of 1.63 eV, against a bar of 0.50 and 1.60 for predicting no change"}}, "known_limit": "Against 12 measured cases on GaN and SiC, ten of this method's conduction edges were within about 0.8 eV, as often high as low. MgO's was about 3 eV too low, and that of an oxide of Al and Ti 1.5 eV too high. So a change in the barrier for electrons between insulators was no better than predicting none.", "caveats": ["By our own rule, a cell is partly crystallised if its cations' strongest Bragg peak is over half a perfect crystal's. Glassy ones have 0.15 to 0.4 of it, and some lie between.", "The hybrid's gaps of these glasses can miss those of real films by about 2 eV either way. Silica's is 9.9 eV against a measured 8.9 (Afanas'ev and Stesmans, 2000), and MgO's barriers on GaN are 2.3 eV for holes and 0.1 for electrons, against a measured 1.2 and 2.8 (Supardan and colleagues, 2019)."], "quench_ps": 13.8, "partly_crystallised": false, "strongest_bragg_peak_of_the_cations": 0.236, "barriers_ev": {"electrons": -1.084, "holes": 2.871}, "r2scan_gap_at_one_k_point_ev": 1.543, "largest_force_left_ev_angstrom": 0.015, "structure_from_learned_potential": {"lattice_angstrom": [[9.228, 5.328, 0.0], [-9.228, 5.328, 0.0], [0.0, 0.0, 44.962]], "sites_fractional": [["Si", 0.0017, 0.5002, 0.6093], ["Si", 0.1677, 0.8334, 0.61], ["Si", 0.9999, 0.9993, 0.6095], ["Si", 0.1697, 0.3355, 0.6088], ["Si", 0.3305, 0.6651, 0.6081], ["Si", 0.3363, 0.1674, 0.6098], ["Si", 0.5017, 0.5006, 0.6103], ["Si", 0.6672, 0.8324, 0.6083], ["Si", 0.5004, 0.9983, 0.6097], ["Si", 0.6683, 0.3348, 0.6106], ["Si", 0.8308, 0.6647, 0.61], ["Si", 0.8405, 0.1701, 0.6109], ["C", 0.1651, 0.6668, 0.5951], ["C", 0.3341, 0.9998, 0.5959], ["C", 0.169, 0.1667, 0.5959], ["C", 0.3365, 0.5011, 0.5953], ["C", 0.5002, 0.833, 0.595], ["C", 0.5018, 0.3341, 0.596], ["C", 0.6668, 0.6661, 0.5951], ["C", 0.8338, 0.0009, 0.5957], ["C", 0.669, 0.1673, 0.5973], ["C", 0.8342, 0.4994, 0.596], ["C", 1.0, 0.8314, 0.5962], ["C", 0.0026, 0.3355, 0.595], ["Si", 0.1659, 0.6666, 0.5534], ["Si", 0.3332, 0.9999, 0.5537], ["Si", 0.1671, 0.1666, 0.5538], ["Si", 0.3342, 0.5002, 0.5535], ["Si", 0.5, 0.8334, 0.5533], ["Si", 0.5003, 0.3335, 0.5538], ["Si", 0.6665, 0.6664, 0.5535], ["Si", 0.8334, 0.0005, 0.5537], ["Si", 0.6672, 0.1669, 0.5544], ["Si", 0.8334, 0.4998, 0.5538], ["Si", 0.9998, 0.8327, 0.554], ["Si", 0.0002, 0.3337, 0.5535], ["C", 0.1667, 0.5, 0.5396], ["C", 0.3333, 0.8333, 0.5396], ["C", 0.1667, 1.0, 0.5396], ["C", 0.3333, 0.3333, 0.5396], ["C", 0.5, 0.6667, 0.5396], ["C", 0.5, 0.1667, 0.5396], ["C", 0.6667, 0.5, 0.5396], ["C", 0.8333, 0.8333, 0.5396], ["C", 0.6667, 1.0, 0.5396], ["C", 0.8333, 0.3333, 0.5396], ["C", 0.0, 0.6667, 0.5396], ["C", 0.0, 0.1667, 0.5396], ["Si", 0.1667, 0.5, 0.4975], ["Si", 0.3333, 0.8333, 0.4975], ["Si", 0.1667, 1.0, 0.4975], ["Si", 0.3333, 0.3333, 0.4975], ["Si", 0.5, 0.6667, 0.4975], ["Si", 0.5, 0.1667, 0.4975], ["Si", 0.6667, 0.5, 0.4975], ["Si", 0.8333, 0.8333, 0.4975], ["Si", 0.6667, 1.0, 0.4975], ["Si", 0.8333, 0.3333, 0.4975], ["Si", 0.0, 0.6667, 0.4975], ["Si", 0.0, 0.1667, 0.4975], ["C", 0.1667, 0.6667, 0.4835], ["C", 0.3333, 0.0, 0.4835], ["C", 0.1667, 0.1667, 0.4835], ["C", 0.3333, 0.5, 0.4835], ["C", 0.5, 0.8333, 0.4835], ["C", 0.5, 0.3333, 0.4835], ["C", 0.6667, 0.6667, 0.4835], ["C", 0.8333, 0.0, 0.4835], ["C", 0.6667, 0.1667, 0.4835], ["C", 0.8333, 0.5, 0.4835], ["C", 0.0, 0.8333, 0.4835], ["C", 0.0, 0.3333, 0.4835], ["Si", 0.1667, 0.6667, 0.4415], ["Si", 0.3333, 0.0, 0.4415], ["Si", 0.1667, 0.1667, 0.4415], ["Si", 0.3333, 0.5, 0.4415], ["Si", 0.5, 0.8333, 0.4415], ["Si", 0.5, 0.3333, 0.4415], ["Si", 0.6667, 0.6667, 0.4415], ["Si", 0.8333, 0.0, 0.4415], ["Si", 0.6667, 0.1667, 0.4415], ["Si", 0.8333, 0.5, 0.4415], ["Si", 0.0, 0.8333, 0.4415], ["Si", 0.0, 0.3333, 0.4415], ["C", 1.0, 0.5, 0.4276], ["C", 0.1667, 0.8333, 0.4276], ["C", 0.0, 0.0, 0.4276], ["C", 0.1667, 0.3333, 0.4276], ["C", 0.3333, 0.6667, 0.4276], ["C", 0.3333, 0.1667, 0.4276], ["C", 0.5, 0.5, 0.4276], ["C", 0.6667, 0.8333, 0.4276], ["C", 0.5, 1.0, 0.4276], ["C", 0.6667, 0.3333, 0.4276], ["C", 0.8333, 0.6667, 0.4276], ["C", 0.8333, 0.1667, 0.4276], ["Si", 1.0, 0.5, 0.3855], ["Si", 0.1667, 0.8333, 0.3855], ["Si", 0.0, 0.0, 0.3855], ["Si", 0.1667, 0.3333, 0.3855], ["Si", 0.3333, 0.6667, 0.3855], ["Si", 0.3333, 0.1667, 0.3855], ["Si", 0.5, 0.5, 0.3855], ["Si", 0.6667, 0.8333, 0.3855], ["Si", 0.5, 1.0, 0.3855], ["Si", 0.6667, 0.3333, 0.3855], ["Si", 0.8333, 0.6667, 0.3855], ["Si", 0.8333, 0.1667, 0.3855], ["C", 0.1667, 0.6667, 0.3715], ["C", 0.3333, 0.0, 0.3715], ["C", 0.1667, 0.1667, 0.3715], ["C", 0.3333, 0.5, 0.3715], ["C", 0.5, 0.8333, 0.3715], ["C", 0.5, 0.3333, 0.3715], ["C", 0.6667, 0.6667, 0.3715], ["C", 0.8333, 0.0, 0.3715], ["C", 0.6667, 0.1667, 0.3715], ["C", 0.8333, 0.5, 0.3715], ["C", 0.0, 0.8333, 0.3715], ["C", 0.0, 0.3333, 0.3715], ["H", 0.1667, 0.6667, 0.3477], ["H", 0.3333, 0.0, 0.3477], ["H", 0.1667, 0.1667, 0.3477], ["H", 0.3333, 0.5, 0.3477], ["H", 0.5, 0.8333, 0.3477], ["H", 0.5, 0.3333, 0.3477], ["H", 0.6667, 0.6667, 0.3477], ["H", 0.8333, 0.0, 0.3477], ["H", 0.6667, 0.1667, 0.3477], ["H", 0.8333, 0.5, 0.3477], ["H", 0.0, 0.8333, 0.3477], ["H", 0.0, 0.3333, 0.3477], ["Si", 0.9991, 0.5023, 0.9997], ["Si", 0.1632, 0.8344, 0.9998], ["Si", 0.9976, 0.0028, 0.0013], ["Si", 0.1661, 0.3369, 0.0014], ["Si", 0.331, 0.6684, 1.0], ["Si", 0.3277, 0.1686, 0.0009], ["Si", 0.4971, 0.5033, 0.9992], ["Si", 0.6668, 0.8379, 0.9975], ["Si", 0.4972, 0.0041, 0.9984], ["Si", 0.6618, 0.3344, 0.9983], ["Si", 0.8324, 0.6721, 0.9984], ["Si", 0.8332, 0.1727, 0.0008], ["C", 0.1649, 0.6691, 0.014], ["C", 0.3301, 0.0015, 0.0138], ["C", 0.1633, 0.169, 0.0148], ["C", 0.3319, 0.5032, 0.0146], ["C", 0.4997, 0.8367, 0.0123], ["C", 0.4968, 0.3356, 0.0138], ["C", 0.6653, 0.6709, 0.0128], ["C", 0.8304, 0.0025, 0.0137], ["C", 0.6647, 0.1692, 0.0137], ["C", 0.831, 0.5024, 0.0123], ["C", 0.9989, 0.8364, 0.0142], ["C", 0.9995, 0.3374, 0.0146], ["Si", 0.1663, 0.667, 0.0559], ["Si", 0.333, 0.0001, 0.0557], ["Si", 0.1663, 0.167, 0.0565], ["Si", 0.3334, 0.5007, 0.0561], ["Si", 0.5004, 0.8341, 0.0551], ["Si", 0.4998, 0.3339, 0.0556], ["Si", 0.6665, 0.6677, 0.0551], ["Si", 0.8322, 0.9998, 0.0558], ["Si", 0.666, 0.1671, 0.0555], ["Si", 0.8326, 0.5003, 0.0551], ["Si", 0.9999, 0.8336, 0.0559], ["Si", 0.9998, 0.3343, 0.0563], ["C", 0.1667, 0.5, 0.0699], ["C", 0.3333, 0.8333, 0.0699], ["C", 0.1667, 1.0, 0.0699], ["C", 0.3333, 0.3333, 0.0699], ["C", 0.5, 0.6667, 0.0699], ["C", 0.5, 0.1667, 0.0699], ["C", 0.6667, 0.5, 0.0699], ["C", 0.8333, 0.8333, 0.0699], ["C", 0.6667, 1.0, 0.0699], ["C", 0.8333, 0.3333, 0.0699], ["C", 0.0, 0.6667, 0.0699], ["C", 0.0, 0.1667, 0.0699], ["Si", 0.1667, 0.5, 0.112], ["Si", 0.3333, 0.8333, 0.112], ["Si", 0.1667, 1.0, 0.112], ["Si", 0.3333, 0.3333, 0.112], ["Si", 0.5, 0.6667, 0.112], ["Si", 0.5, 0.1667, 0.112], ["Si", 0.6667, 0.5, 0.112], ["Si", 0.8333, 0.8333, 0.112], ["Si", 0.6667, 1.0, 0.112], ["Si", 0.8333, 0.3333, 0.112], ["Si", 0.0, 0.6667, 0.112], ["Si", 0.0, 0.1667, 0.112], ["C", 0.1667, 0.6667, 0.126], ["C", 0.3333, 0.0, 0.126], ["C", 0.1667, 0.1667, 0.126], ["C", 0.3333, 0.5, 0.126], ["C", 0.5, 0.8333, 0.126], ["C", 0.5, 0.3333, 0.126], ["C", 0.6667, 0.6667, 0.126], ["C", 0.8333, 0.0, 0.126], ["C", 0.6667, 0.1667, 0.126], ["C", 0.8333, 0.5, 0.126], ["C", 0.0, 0.8333, 0.126], ["C", 0.0, 0.3333, 0.126], ["Si", 0.1667, 0.6667, 0.168], ["Si", 0.3333, 0.0, 0.168], ["Si", 0.1667, 0.1667, 0.168], ["Si", 0.3333, 0.5, 0.168], ["Si", 0.5, 0.8333, 0.168], ["Si", 0.5, 0.3333, 0.168], ["Si", 0.6667, 0.6667, 0.168], ["Si", 0.8333, 0.0, 0.168], ["Si", 0.6667, 0.1667, 0.168], ["Si", 0.8333, 0.5, 0.168], ["Si", 0.0, 0.8333, 0.168], ["Si", 0.0, 0.3333, 0.168], ["C", 1.0, 0.5, 0.1819], ["C", 0.1667, 0.8333, 0.1819], ["C", 0.0, 0.0, 0.1819], ["C", 0.1667, 0.3333, 0.1819], ["C", 0.3333, 0.6667, 0.1819], ["C", 0.3333, 0.1667, 0.1819], ["C", 0.5, 0.5, 0.1819], ["C", 0.6667, 0.8333, 0.1819], ["C", 0.5, 1.0, 0.1819], ["C", 0.6667, 0.3333, 0.1819], ["C", 0.8333, 0.6667, 0.1819], ["C", 0.8333, 0.1667, 0.1819], ["Si", 1.0, 0.5, 0.224], ["Si", 0.1667, 0.8333, 0.224], ["Si", 0.0, 0.0, 0.224], ["Si", 0.1667, 0.3333, 0.224], ["Si", 0.3333, 0.6667, 0.224], ["Si", 0.3333, 0.1667, 0.224], ["Si", 0.5, 0.5, 0.224], ["Si", 0.6667, 0.8333, 0.224], ["Si", 0.5, 1.0, 0.224], ["Si", 0.6667, 0.3333, 0.224], ["Si", 0.8333, 0.6667, 0.224], ["Si", 0.8333, 0.1667, 0.224], ["C", 0.1667, 0.6667, 0.238], ["C", 0.3333, 0.0, 0.238], ["C", 0.1667, 0.1667, 0.238], ["C", 0.3333, 0.5, 0.238], ["C", 0.5, 0.8333, 0.238], ["C", 0.5, 0.3333, 0.238], ["C", 0.6667, 0.6667, 0.238], ["C", 0.8333, 0.0, 0.238], ["C", 0.6667, 0.1667, 0.238], ["C", 0.8333, 0.5, 0.238], ["C", 0.0, 0.8333, 0.238], ["C", 0.0, 0.3333, 0.238], ["H", 0.1667, 0.6667, 0.2618], ["H", 0.3333, 0.0, 0.2618], ["H", 0.1667, 0.1667, 0.2618], ["H", 0.3333, 0.5, 0.2618], ["H", 0.5, 0.8333, 0.2618], ["H", 0.5, 0.3333, 0.2618], ["H", 0.6667, 0.6667, 0.2618], ["H", 0.8333, 0.0, 0.2618], ["H", 0.6667, 0.1667, 0.2618], ["H", 0.8333, 0.5, 0.2618], ["H", 0.0, 0.8333, 0.2618], ["H", 0.0, 0.3333, 0.2618], ["Ga", 0.5435, 0.4698, 0.7297], ["Ga", 0.306, 0.6273, 0.8907], ["O", 0.6635, 0.2401, 0.7511], ["O", 0.996, 0.9336, 0.7469], ["Ga", 0.5833, 0.1377, 0.827], ["Ga", 0.6441, 0.9904, 0.7672], ["O", 0.4958, 0.6042, 0.7462], ["O", 0.8517, 0.1851, 0.9644], ["O", 0.6517, 0.8181, 0.645], ["O", 0.3201, 0.6706, 0.6442], ["Ga", 0.1732, 0.1661, 0.9371], ["O", 0.7489, 0.602, 0.7495], ["O", 0.8399, 0.6912, 0.9628], ["O", 0.4882, 0.924, 0.7424], ["O", 0.526, 0.3731, 0.7685], ["O", 0.2874, 0.4997, 0.861], ["Zr", 0.3351, 0.2224, 0.7904], ["O", 0.8797, 0.2574, 0.8508], ["O", 0.1701, 0.3362, 0.9647], ["Ga", 0.8222, 0.4853, 0.6726], ["O", 0.3227, 0.0856, 0.7517], ["O", 0.429, 0.1694, 0.9083], ["O", 0.4802, 0.1459, 0.6943], ["O", 0.8331, 0.8097, 0.6969], ["Ga", 0.7158, 0.4103, 0.778], ["Zr", 0.1481, 0.3878, 0.7781], ["O", 0.8105, 0.6489, 0.6461], ["Ga", 0.2095, 0.9323, 0.8274], ["Ga", 0.2529, 0.3174, 0.8756], ["Ga", 0.5337, 0.302, 0.8811], ["Ga", 0.2685, 0.6983, 0.8186], ["O", 0.2654, 0.8121, 0.8486], ["O", 0.8392, 0.8615, 0.9113], ["Ga", 0.9389, 0.1355, 0.8363], ["O", 0.3121, 0.3945, 0.8043], ["Ga", 0.9954, 0.971, 0.8826], ["O", 0.6016, 0.1694, 0.8668], ["Ga", 0.6703, 0.6753, 0.6709], ["O", 0.6446, 0.3229, 0.9626], ["O", 0.0683, 0.8782, 0.8584], ["O", 0.0481, 0.1686, 0.6998], ["O", 0.9854, 0.4032, 0.7563], ["O", 0.0078, 0.1816, 0.92], ["Ga", 0.6423, 0.8114, 0.9182], ["Ga", 0.4824, 0.8153, 0.6635], ["O", 0.2995, 0.3345, 0.9147], ["O", 0.472, 0.6542, 0.91], ["O", 0.0885, 0.1523, 0.8612], ["O", 0.32, 0.6591, 0.9634], ["Ga", 0.9109, 0.4412, 0.8296], ["O", 0.3545, 0.1676, 0.6466], ["O", 0.4463, 0.7112, 0.8241], ["O", 0.2484, 0.6034, 0.7622], ["O", 0.8137, 0.0943, 0.7449], ["O", 0.5106, 0.4978, 0.6471], ["Ga", 0.0, 0.3428, 0.9374], ["Ga", 0.2198, 0.1765, 0.7188], ["O", 0.8689, 0.1897, 0.6465], ["Ga", 0.3388, 0.4972, 0.941], ["O", 0.1472, 0.817, 0.963], ["O", 0.1986, 0.2475, 0.7559], ["O", 0.8585, 0.3405, 0.6954], ["Ga", 0.1473, 0.6696, 0.6739], ["Ga", 0.759, 0.1762, 0.8863], ["Zr", 0.3628, 0.686, 0.7229], ["O", 0.9863, 0.1772, 0.7963], ["O", 0.1728, 0.3457, 0.6446], ["Ga", 0.3244, 0.9965, 0.6723], ["O", 0.1977, 0.7985, 0.7938], ["Ga", 0.4853, 0.1682, 0.9451], ["O", 0.1788, 0.8359, 0.647], ["Ga", 0.9931, 0.9792, 0.6837], ["Ga", 0.9277, 0.0335, 0.7669], ["O", 0.6193, 0.005, 0.8075], ["Ga", 0.1139, 0.7497, 0.8782], ["Ga", 0.441, 0.5249, 0.8331], ["O", 0.4895, 0.9812, 0.6464], ["O", 0.1147, 0.9913, 0.9154], ["Ga", 0.9823, 0.8256, 0.9387], ["O", 0.9981, 0.0076, 0.9644], ["O", 0.4878, 0.0128, 0.9626], ["O", 0.6865, 0.8643, 0.9603], ["O", 0.8979, 0.5478, 0.7933], ["O", 0.7059, 0.0119, 0.9095], ["O", 0.4874, 0.5113, 0.9635], ["O", 0.8083, 0.9454, 0.8458], ["Ga", 0.6479, 0.6678, 0.7737], ["O", 0.9734, 0.5598, 0.8628], ["O", 0.6685, 0.3462, 0.6477], ["Ga", 0.4844, 0.0966, 0.7326], ["O", 0.971, 0.6404, 0.6924], ["O", 0.0744, 0.743, 0.7432], ["O", 0.522, 0.7162, 0.6931], ["O", 0.6557, 0.498, 0.6938], ["O", 0.6281, 0.6385, 0.8145], ["O", 0.9955, 0.9969, 0.6447], ["Ga", 0.9113, 0.7263, 0.723], ["Ga", 0.1681, 0.6725, 0.9412], ["O", 0.6844, 0.4787, 0.8871], ["O", 0.327, 0.8236, 0.6923], ["O", 0.1753, 0.0093, 0.6963], ["O", 0.9953, 0.6806, 0.9143], ["O", 0.7118, 0.3213, 0.8141], ["O", 0.4204, 0.3485, 0.8539], ["O", 0.2622, 0.7629, 0.9043], ["O", 0.0034, 0.5046, 0.6469], ["O", 0.0134, 0.5009, 0.9628], ["O", 0.3873, 0.338, 0.7055], ["Ga", 0.0652, 0.6088, 0.7707], ["O", 0.1867, 0.5365, 0.6977], ["Ga", 0.6505, 0.8414, 0.822], ["Ga", 0.1494, 0.9143, 0.7649], ["Ga", 0.8504, 0.0369, 0.9407], ["O", 0.3162, 0.1643, 0.9642], ["O", 0.3987, 0.1037, 0.8174], ["Zr", 0.0302, 0.3223, 0.6753], ["Ga", 0.4957, 0.3271, 0.6714], ["Ga", 0.8355, 0.2741, 0.7332], ["O", 0.7285, 0.8709, 0.7795], ["Ga", 0.8538, 0.5028, 0.8981], ["O", 0.8539, 0.3365, 0.9111], ["O", 0.1089, 0.5061, 0.8123], ["O", 0.1446, 0.0211, 0.799], ["O", 0.1733, 0.5004, 0.9196]]}, "structure_after_r2scan": {"lattice_angstrom": [[9.228, 5.328, 0.0], [-9.228, 5.328, 0.0], [0.0, 0.0, 44.962]], "sites_fractional": [["Si", 0.0011, 0.499, 0.6091], ["Si", 0.1672, 0.8324, 0.61], ["Si", 0.9993, 0.9982, 0.6095], ["Si", 0.1694, 0.3341, 0.6088], ["Si", 0.3301, 0.6639, 0.6082], ["Si", 0.3357, 0.166, 0.6097], ["Si", 0.5012, 0.4993, 0.6102], ["Si", 0.6667, 0.8313, 0.6083], ["Si", 0.4999, 0.9969, 0.6097], ["Si", 0.6676, 0.3331, 0.6103], ["Si", 0.8307, 0.6637, 0.6099], ["Si", 0.8395, 0.1685, 0.6107], ["C", 0.1649, 0.6659, 0.5953], ["C", 0.3338, 0.9989, 0.596], ["C", 0.1684, 0.1656, 0.5961], ["C", 0.3359, 0.5001, 0.5955], ["C", 0.4997, 0.8318, 0.5952], ["C", 0.5012, 0.3328, 0.596], ["C", 0.6666, 0.6652, 0.5953], ["C", 0.8332, 0.9996, 0.5957], ["C", 0.6682, 0.1658, 0.5973], ["C", 0.8338, 0.4983, 0.5961], ["C", 0.9997, 0.8307, 0.5963], ["C", 0.0023, 0.3343, 0.5951], ["Si", 0.1658, 0.6664, 0.5534], ["Si", 0.3332, 0.9997, 0.5537], ["Si", 0.1671, 0.1664, 0.5538], ["Si", 0.3341, 0.5001, 0.5535], ["Si", 0.5, 0.8332, 0.5533], ["Si", 0.5001, 0.3333, 0.5538], ["Si", 0.6665, 0.6662, 0.5535], ["Si", 0.8332, 0.0002, 0.5537], ["Si", 0.667, 0.1665, 0.5542], ["Si", 0.8334, 0.4995, 0.5537], ["Si", 0.9998, 0.8325, 0.5539], ["Si", 0.0002, 0.3335, 0.5534], ["C", 0.1667, 0.5, 0.5396], ["C", 0.3333, 0.8333, 0.5396], ["C", 0.1667, 1.0, 0.5396], ["C", 0.3333, 0.3333, 0.5396], ["C", 0.5, 0.6667, 0.5396], ["C", 0.5, 0.1667, 0.5396], ["C", 0.6667, 0.5, 0.5396], ["C", 0.8333, 0.8333, 0.5396], ["C", 0.6667, 1.0, 0.5396], ["C", 0.8333, 0.3333, 0.5396], ["C", 0.0, 0.6667, 0.5396], ["C", 0.0, 0.1667, 0.5396], ["Si", 0.1667, 0.5, 0.4975], ["Si", 0.3333, 0.8333, 0.4975], ["Si", 0.1667, 1.0, 0.4975], ["Si", 0.3333, 0.3333, 0.4975], ["Si", 0.5, 0.6667, 0.4975], ["Si", 0.5, 0.1667, 0.4975], ["Si", 0.6667, 0.5, 0.4975], ["Si", 0.8333, 0.8333, 0.4975], ["Si", 0.6667, 1.0, 0.4975], ["Si", 0.8333, 0.3333, 0.4975], ["Si", 0.0, 0.6667, 0.4975], ["Si", 0.0, 0.1667, 0.4975], ["C", 0.1667, 0.6667, 0.4835], ["C", 0.3333, 0.0, 0.4835], ["C", 0.1667, 0.1667, 0.4835], ["C", 0.3333, 0.5, 0.4835], ["C", 0.5, 0.8333, 0.4835], ["C", 0.5, 0.3333, 0.4835], ["C", 0.6667, 0.6667, 0.4835], ["C", 0.8333, 0.0, 0.4835], ["C", 0.6667, 0.1667, 0.4835], ["C", 0.8333, 0.5, 0.4835], ["C", 0.0, 0.8333, 0.4835], ["C", 0.0, 0.3333, 0.4835], ["Si", 0.1667, 0.6667, 0.4415], ["Si", 0.3333, 0.0, 0.4415], ["Si", 0.1667, 0.1667, 0.4415], ["Si", 0.3333, 0.5, 0.4415], ["Si", 0.5, 0.8333, 0.4415], ["Si", 0.5, 0.3333, 0.4415], ["Si", 0.6667, 0.6667, 0.4415], ["Si", 0.8333, 0.0, 0.4415], ["Si", 0.6667, 0.1667, 0.4415], ["Si", 0.8333, 0.5, 0.4415], ["Si", 0.0, 0.8333, 0.4415], ["Si", 0.0, 0.3333, 0.4415], ["C", 1.0, 0.5, 0.4276], ["C", 0.1667, 0.8333, 0.4276], ["C", 0.0, 0.0, 0.4276], ["C", 0.1667, 0.3333, 0.4276], ["C", 0.3333, 0.6667, 0.4276], ["C", 0.3333, 0.1667, 0.4276], ["C", 0.5, 0.5, 0.4276], ["C", 0.6667, 0.8333, 0.4276], ["C", 0.5, 1.0, 0.4276], ["C", 0.6667, 0.3333, 0.4276], ["C", 0.8333, 0.6667, 0.4276], ["C", 0.8333, 0.1667, 0.4276], ["Si", 1.0, 0.5, 0.3855], ["Si", 0.1667, 0.8333, 0.3855], ["Si", 0.0, 0.0, 0.3855], ["Si", 0.1667, 0.3333, 0.3855], ["Si", 0.3333, 0.6667, 0.3855], ["Si", 0.3333, 0.1667, 0.3855], ["Si", 0.5, 0.5, 0.3855], ["Si", 0.6667, 0.8333, 0.3855], ["Si", 0.5, 1.0, 0.3855], ["Si", 0.6667, 0.3333, 0.3855], ["Si", 0.8333, 0.6667, 0.3855], ["Si", 0.8333, 0.1667, 0.3855], ["C", 0.1667, 0.6667, 0.3715], ["C", 0.3333, 0.0, 0.3715], ["C", 0.1667, 0.1667, 0.3715], ["C", 0.3333, 0.5, 0.3715], ["C", 0.5, 0.8333, 0.3715], ["C", 0.5, 0.3333, 0.3715], ["C", 0.6667, 0.6667, 0.3715], ["C", 0.8333, 0.0, 0.3715], ["C", 0.6667, 0.1667, 0.3715], ["C", 0.8333, 0.5, 0.3715], ["C", 0.0, 0.8333, 0.3715], ["C", 0.0, 0.3333, 0.3715], ["H", 0.1667, 0.6667, 0.3477], ["H", 0.3333, 0.0, 0.3477], ["H", 0.1667, 0.1667, 0.3477], ["H", 0.3333, 0.5, 0.3477], ["H", 0.5, 0.8333, 0.3477], ["H", 0.5, 0.3333, 0.3477], ["H", 0.6667, 0.6667, 0.3477], ["H", 0.8333, 0.0, 0.3477], ["H", 0.6667, 0.1667, 0.3477], ["H", 0.8333, 0.5, 0.3477], ["H", 0.0, 0.8333, 0.3477], ["H", 0.0, 0.3333, 0.3477], ["Si", 0.0001, 0.5, 0.9997], ["Si", 0.1643, 0.8319, 0.9999], ["Si", 0.9991, 0.0007, 0.0015], ["Si", 0.1669, 0.3346, 0.0017], ["Si", 0.3322, 0.6662, 0.0001], ["Si", 0.3291, 0.1666, 0.0012], ["Si", 0.4982, 0.5012, 0.9994], ["Si", 0.6678, 0.8354, 0.9979], ["Si", 0.4982, 0.0017, 0.9987], ["Si", 0.6627, 0.3323, 0.9985], ["Si", 0.8333, 0.6695, 0.9985], ["Si", 0.8339, 0.1706, 0.0011], ["C", 0.166, 0.6671, 0.0139], ["C", 0.3309, 0.9994, 0.0137], ["C", 0.1644, 0.1671, 0.0148], ["C", 0.3328, 0.5013, 0.0146], ["C", 0.5006, 0.8345, 0.0122], ["C", 0.4978, 0.334, 0.0138], ["C", 0.6664, 0.6686, 0.0127], ["C", 0.8316, 0.0007, 0.0136], ["C", 0.6658, 0.1674, 0.0137], ["C", 0.8321, 0.5004, 0.0122], ["C", 0.9998, 0.8344, 0.0141], ["C", 0.0003, 0.3354, 0.0146], ["Si", 0.1665, 0.6667, 0.0559], ["Si", 0.3329, 0.9996, 0.0558], ["Si", 0.1664, 0.1666, 0.0565], ["Si", 0.3334, 0.5003, 0.0562], ["Si", 0.5006, 0.8336, 0.0552], ["Si", 0.4998, 0.3335, 0.0557], ["Si", 0.6666, 0.6672, 0.0552], ["Si", 0.8323, 0.9995, 0.0559], ["Si", 0.6662, 0.1667, 0.0556], ["Si", 0.8328, 0.4998, 0.0551], ["Si", 0.0001, 0.8333, 0.0559], ["Si", 1.0, 0.334, 0.0563], ["C", 0.1667, 0.5, 0.0699], ["C", 0.3333, 0.8333, 0.0699], ["C", 0.1667, 1.0, 0.0699], ["C", 0.3333, 0.3333, 0.0699], ["C", 0.5, 0.6667, 0.0699], ["C", 0.5, 0.1667, 0.0699], ["C", 0.6667, 0.5, 0.0699], ["C", 0.8333, 0.8333, 0.0699], ["C", 0.6667, 1.0, 0.0699], ["C", 0.8333, 0.3333, 0.0699], ["C", 0.0, 0.6667, 0.0699], ["C", 0.0, 0.1667, 0.0699], ["Si", 0.1667, 0.5, 0.112], ["Si", 0.3333, 0.8333, 0.112], ["Si", 0.1667, 1.0, 0.112], ["Si", 0.3333, 0.3333, 0.112], ["Si", 0.5, 0.6667, 0.112], ["Si", 0.5, 0.1667, 0.112], ["Si", 0.6667, 0.5, 0.112], ["Si", 0.8333, 0.8333, 0.112], ["Si", 0.6667, 1.0, 0.112], ["Si", 0.8333, 0.3333, 0.112], ["Si", 0.0, 0.6667, 0.112], ["Si", 0.0, 0.1667, 0.112], ["C", 0.1667, 0.6667, 0.126], ["C", 0.3333, 0.0, 0.126], ["C", 0.1667, 0.1667, 0.126], ["C", 0.3333, 0.5, 0.126], ["C", 0.5, 0.8333, 0.126], ["C", 0.5, 0.3333, 0.126], ["C", 0.6667, 0.6667, 0.126], ["C", 0.8333, 0.0, 0.126], ["C", 0.6667, 0.1667, 0.126], ["C", 0.8333, 0.5, 0.126], ["C", 0.0, 0.8333, 0.126], ["C", 0.0, 0.3333, 0.126], ["Si", 0.1667, 0.6667, 0.168], ["Si", 0.3333, 0.0, 0.168], ["Si", 0.1667, 0.1667, 0.168], ["Si", 0.3333, 0.5, 0.168], ["Si", 0.5, 0.8333, 0.168], ["Si", 0.5, 0.3333, 0.168], ["Si", 0.6667, 0.6667, 0.168], ["Si", 0.8333, 0.0, 0.168], ["Si", 0.6667, 0.1667, 0.168], ["Si", 0.8333, 0.5, 0.168], ["Si", 0.0, 0.8333, 0.168], ["Si", 0.0, 0.3333, 0.168], ["C", 1.0, 0.5, 0.1819], ["C", 0.1667, 0.8333, 0.1819], ["C", 0.0, 0.0, 0.1819], ["C", 0.1667, 0.3333, 0.1819], ["C", 0.3333, 0.6667, 0.1819], ["C", 0.3333, 0.1667, 0.1819], ["C", 0.5, 0.5, 0.1819], ["C", 0.6667, 0.8333, 0.1819], ["C", 0.5, 1.0, 0.1819], ["C", 0.6667, 0.3333, 0.1819], ["C", 0.8333, 0.6667, 0.1819], ["C", 0.8333, 0.1667, 0.1819], ["Si", 1.0, 0.5, 0.224], ["Si", 0.1667, 0.8333, 0.224], ["Si", 0.0, 0.0, 0.224], ["Si", 0.1667, 0.3333, 0.224], ["Si", 0.3333, 0.6667, 0.224], ["Si", 0.3333, 0.1667, 0.224], ["Si", 0.5, 0.5, 0.224], ["Si", 0.6667, 0.8333, 0.224], ["Si", 0.5, 1.0, 0.224], ["Si", 0.6667, 0.3333, 0.224], ["Si", 0.8333, 0.6667, 0.224], ["Si", 0.8333, 0.1667, 0.224], ["C", 0.1667, 0.6667, 0.238], ["C", 0.3333, 0.0, 0.238], ["C", 0.1667, 0.1667, 0.238], ["C", 0.3333, 0.5, 0.238], ["C", 0.5, 0.8333, 0.238], ["C", 0.5, 0.3333, 0.238], ["C", 0.6667, 0.6667, 0.238], ["C", 0.8333, 0.0, 0.238], ["C", 0.6667, 0.1667, 0.238], ["C", 0.8333, 0.5, 0.238], ["C", 0.0, 0.8333, 0.238], ["C", 0.0, 0.3333, 0.238], ["H", 0.1667, 0.6667, 0.2618], ["H", 0.3333, 0.0, 0.2618], ["H", 0.1667, 0.1667, 0.2618], ["H", 0.3333, 0.5, 0.2618], ["H", 0.5, 0.8333, 0.2618], ["H", 0.5, 0.3333, 0.2618], ["H", 0.6667, 0.6667, 0.2618], ["H", 0.8333, 0.0, 0.2618], ["H", 0.6667, 0.1667, 0.2618], ["H", 0.8333, 0.5, 0.2618], ["H", 0.0, 0.8333, 0.2618], ["H", 0.0, 0.3333, 0.2618], ["Ga", 0.5472, 0.4634, 0.7293], ["Ga", 0.3104, 0.6195, 0.8909], ["O", 0.6629, 0.2217, 0.7516], ["O", 0.9931, 0.9187, 0.7475], ["Ga", 0.583, 0.1246, 0.8278], ["Ga", 0.6436, 0.9815, 0.767], ["O", 0.4934, 0.5922, 0.7463], ["O", 0.8538, 0.1822, 0.9645], ["O", 0.6505, 0.8161, 0.6452], ["O", 0.3194, 0.6687, 0.6445], ["Ga", 0.1734, 0.1579, 0.9376], ["O", 0.7493, 0.5965, 0.7487], ["O", 0.8413, 0.6862, 0.9628], ["O", 0.4874, 0.9112, 0.7422], ["O", 0.5287, 0.3615, 0.7681], ["O", 0.2934, 0.491, 0.8613], ["Zr", 0.337, 0.2087, 0.79], ["O", 0.8822, 0.2464, 0.8506], ["O", 0.1705, 0.3321, 0.9647], ["Ga", 0.823, 0.4828, 0.6721], ["O", 0.3256, 0.0712, 0.7527], ["O", 0.4314, 0.1602, 0.9086], ["O", 0.4797, 0.1398, 0.6945], ["O", 0.8329, 0.8055, 0.6968], ["Ga", 0.7137, 0.3911, 0.7784], ["Zr", 0.1497, 0.376, 0.7781], ["O", 0.81, 0.6461, 0.6462], ["Ga", 0.2107, 0.9198, 0.8274], ["Ga", 0.2547, 0.3074, 0.876], ["Ga", 0.5348, 0.2915, 0.8813], ["Ga", 0.2677, 0.6845, 0.8178], ["O", 0.2662, 0.798, 0.8481], ["O", 0.8425, 0.8483, 0.9107], ["Ga", 0.9404, 0.1233, 0.8362], ["O", 0.3131, 0.3808, 0.804], ["Ga", 0.9993, 0.9608, 0.8832], ["O", 0.6043, 0.1578, 0.8674], ["Ga", 0.6704, 0.6729, 0.6704], ["O", 0.6457, 0.3197, 0.9627], ["O", 0.0733, 0.8695, 0.8587], ["O", 0.0463, 0.1645, 0.6996], ["O", 0.9873, 0.3894, 0.7554], ["O", 0.009, 0.1744, 0.9202], ["Ga", 0.6488, 0.8026, 0.9187], ["Ga", 0.4824, 0.8124, 0.6637], ["O", 0.3013, 0.3256, 0.915], ["O", 0.4766, 0.6484, 0.91], ["O", 0.089, 0.1415, 0.8615], ["O", 0.3218, 0.6548, 0.9634], ["Ga", 0.9129, 0.4277, 0.8296], ["O", 0.3545, 0.1655, 0.6467], ["O", 0.4461, 0.6987, 0.8228], ["O", 0.248, 0.5923, 0.7622], ["O", 0.8134, 0.082, 0.7446], ["O", 0.5102, 0.496, 0.6471], ["Ga", 0.004, 0.3377, 0.9381], ["Ga", 0.2188, 0.1759, 0.7173], ["O", 0.8664, 0.1869, 0.6465], ["Ga", 0.34, 0.4892, 0.9414], ["O", 0.148, 0.8118, 0.9629], ["O", 0.1992, 0.235, 0.7556], ["O", 0.8564, 0.3352, 0.6957], ["Ga", 0.1486, 0.6666, 0.6735], ["Ga", 0.7636, 0.1675, 0.8867], ["Zr", 0.3632, 0.6782, 0.7226], ["O", 0.9861, 0.1646, 0.796], ["O", 0.1721, 0.3432, 0.6448], ["Ga", 0.326, 0.9942, 0.6717], ["O", 0.1941, 0.7838, 0.7938], ["Ga", 0.4868, 0.1638, 0.9457], ["O", 0.178, 0.8338, 0.6472], ["Ga", 0.9923, 0.9741, 0.6835], ["Ga", 0.9251, 0.0203, 0.7667], ["O", 0.6174, 0.9933, 0.8074], ["Ga", 0.1159, 0.738, 0.878], ["Ga", 0.4414, 0.5115, 0.8328], ["O", 0.4875, 0.9778, 0.6466], ["O", 0.1184, 0.9838, 0.9158], ["Ga", 0.9852, 0.8173, 0.939], ["O", 0.0003, 0.0044, 0.9643], ["O", 0.4898, 0.0086, 0.9628], ["O", 0.6897, 0.8597, 0.9603], ["O", 0.8966, 0.5301, 0.792], ["O", 0.7118, 0.0028, 0.9094], ["O", 0.4897, 0.5075, 0.9636], ["O", 0.8069, 0.934, 0.845], ["Ga", 0.6466, 0.6564, 0.7736], ["O", 0.9737, 0.5488, 0.8623], ["O", 0.6677, 0.3432, 0.6476], ["Ga", 0.4825, 0.0829, 0.7321], ["O", 0.9715, 0.6365, 0.6923], ["O", 0.0738, 0.7324, 0.7429], ["O", 0.5219, 0.7098, 0.693], ["O", 0.6566, 0.4929, 0.6934], ["O", 0.6279, 0.6257, 0.8143], ["O", 0.9943, 0.9956, 0.6448], ["Ga", 0.9113, 0.7216, 0.723], ["Ga", 0.172, 0.6677, 0.9416], ["O", 0.6858, 0.4682, 0.8868], ["O", 0.3273, 0.8189, 0.6924], ["O", 0.175, 0.0057, 0.6964], ["O", 0.9968, 0.6717, 0.9139], ["O", 0.7113, 0.3083, 0.8148], ["O", 0.4208, 0.3363, 0.854], ["O", 0.2641, 0.7542, 0.904], ["O", 0.0024, 0.5014, 0.647], ["O", 0.0166, 0.4973, 0.9627], ["O", 0.3891, 0.3343, 0.7051], ["Ga", 0.0641, 0.5951, 0.7694], ["O", 0.185, 0.5321, 0.6978], ["Ga", 0.6495, 0.8298, 0.8214], ["Ga", 0.1504, 0.903, 0.7647], ["Ga", 0.8519, 0.0332, 0.9417], ["O", 0.3178, 0.1608, 0.9643], ["O", 0.3993, 0.0917, 0.8179], ["Zr", 0.0272, 0.3182, 0.6746], ["Ga", 0.4966, 0.327, 0.6704], ["Ga", 0.8354, 0.2612, 0.7327], ["O", 0.7263, 0.8595, 0.7793], ["Ga", 0.8558, 0.4943, 0.898], ["O", 0.8586, 0.3295, 0.9109], ["O", 0.1091, 0.4912, 0.8123], ["O", 0.1467, 0.0098, 0.7989], ["O", 0.1773, 0.4934, 0.9195]]}, "definitions": "The barrier for holes is the channel's valence edge less the insulator's, and that for electrons is the insulator's conduction edge less the channel's. By our own rule, the glass's valence edge passes over one filled level for every 20 anions, which in oxides usually puts it 0.2 to 0.7 eV under the highest, and with nitrogen can put it further. Its conduction edge passes over up to as many empty levels that are spread over fewer than ten atoms.", "run_times": ["r²SCAN and HSE06 on the channel's crystal (8 atoms): 8 s on 16 vCPUs (Intel Xeon).", "melt, quench and vibrations of the glass with PET-MAD, 6 runs (120 atoms): 2,066 to 2,532 s each on 4 vCPUs (AMD EPYC).", "r²SCAN relaxation of the glass in the DFT code, 6 runs (120 atoms): 149 to 357 s each on 16 vCPUs (AMD EPYC, Intel Xeon).", "levels of the glass in the DFT code, once with HSE06 and twice with dielectric-dependent PBE0, 6 runs (120 atoms): 392 to 522 s each on 16 vCPUs (AMD EPYC).", "melt and quench of the insulator on the channel with PET-MAD, 10 runs (292 atoms): 1,098 to 2,072 s each on 16 vCPUs (AMD EPYC).", "r²SCAN relaxation of the stack in the DFT code, 10 runs (388 atoms): 188 to 617 s each on 16 vCPUs (AMD EPYC, Intel Xeon)."]}